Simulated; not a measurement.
{"formula": "CuPdSbS3", "space_group": "P2_12_12_1", "property": "point defect", "of": {"defect": "N on S's site", "site": ["S", "4a", 0.2203, 0.1284, 0.9134]}, "method": {"name": "HSE06 supercell at one k-point, with the atoms held where r²SCAN left them after a search in PBEsol, and corrected for its size", "program": "VASP 6.6.1, with our DFT code for the band gap and the permittivities, and pydefect 0.10.1 for the correction"}, "notes": ["Charges from +1 to −1 were calculated, in a supercell of 96 atoms whose images lie 12.6 Å apart. There, at one mean-value k-point, away from Γ, VASP relaxed twelve defect structures with PBEsol, and then, with r²SCAN, the best at each charge that the defect held. A relaxation stops, often at its first step in the second functional, once it is predicted to gain under 4 meV more in the first or 8 meV in the second, and that gain is counted. One that runs out of steps may have up to 50 meV left. The size correction (after Kumagai and Oba) uses a static permittivity of 20 to 29 by axis. Of three sites it is on the one that is lowest at a charge of −1, by 0.10 and 0.22 eV in PBEsol. Its other charges were started only there, and on another site its levels may differ.", "This method can miss carriers that trap themselves on low-spin Co in its oxides, so it may miss one on Pd here, and a shallow level may in truth be deep.", "Only the nearest neighbours are listed, so longer bonds may be left out.", "A shallow level's depth isn't the hybrid's own, since the model takes its mass and permittivity from the study in r²SCAN.", "The remaining notes are on the crystal's structure and ground state.", "r²SCAN puts Cu's and Ag's filled d levels too high, so such a compound's gap is typically 0.6 to 1.1 eV too narrow, and can close."], "caution": "Some of these results are doubtful; see the notes after them.", "structure": {"cell": {"a": 5.013, "b": 7.557, "c": 12.714}, "sites": [["Cu", "4a", 0.0266, 0.1184, 0.4361], ["Pd", "4a", 0.0059, 0.6303, 0.7508], ["Sb", "4a", 0.0417, 0.1241, 0.1278], ["S", "4a", 0.2203, 0.1284, 0.9134], ["S", "4a", 0.2284, 0.6295, 0.9161], ["S", "4a", 0.2491, 0.379, 0.7054]], "relaxed_in": "r²SCAN", "starting_structure": "a calculated one from the Open Quantum Materials Database"}, "values": {"host_band_gap_eV": 1.34, "stable_charges": [0, -1], "transition_levels": [{"charges": "0/-1", "above_valence_band_eV": 0.03, "below_conduction_band_eV": 1.32, "kind": "shallow acceptor"}]}, "ground_state": {"method": "r²SCAN", "program": "our DFT code", "energy_above_hull_meV_per_atom": 0, "magnetic_order": "none"}, "notes_on_the_results": {"notes": ["VASP then ran HSE06 on three of the defect's structures and on the perfect cell, with the atoms held. Those are the states that were stable in r²SCAN or might become so, and the hybrid hasn't tested any other charge. The valence-band top is the perfect cell's highest level, moved by r²SCAN's step from its k-point to the true top, and the gap of 1.3 eV is HSE06's by our DFT code. These values leave out spin–orbit coupling, which narrows the ground state's gap by 0.03 eV.", "As the Fermi level rises through the gap, the defect's charge goes from 0 to −1. (0/−1) is shallow: no deeper state of its hole was found, and a hydrogen-like model with a calculated band mass of 1 free-electron masses binds it by roughly 0.026 eV. No positive state was found to be stable in the gap (though the crossing (+1/−1) lies only 0.04 eV inside the valence band).", "Counting from the valence-band top, the study from r²SCAN's energies, in the same gap, has (0/−1) shallow, about 0.026 eV from the valence-band top by a hydrogen-like model.", "At a charge of −1, it has 1 Cu at 2.05 Å, 2 Sb at 2.11 to 2.19 Å and 1 Pd at 2.21 Å, where S had 1 Cu at 2.27 Å, 1 Pd at 2.38 Å and 1 Sb at 2.52 Å.", "In HSE06 some of the charge is in a band at a charge of 0, so that state is left out.", "These further numbers aren't settled. A state at a charge of 0 isn't counted, since some of the charge is in a band. If it is counted, then by HSE06's own states, at +1, 0 and −1, (0/−1) lies 0.09 eV above the valence-band top. The energy of so spread a hole depends on the cell. At its one k-point, the perfect crystal's highest filled level lies 0.14 eV below the valence-band top, and the hole gains up to 0.07 eV by exchange with itself."], "on_the_method": {"known_error": "Only two deep acceptors' levels were checked, which were 0.06 and 0.13 eV deeper than measured."}}, "run_times": {"this_property": ["Our DFT code, r²SCAN single point (24 atoms, 24 k-points): 25 s on 4 vCPUs (Intel Xeon 6975P-C).", "Our DFT code, HSE06 single point with band energies (24 atoms, 54 k-points, bands at 3 k-points): 5.2 min on 32 vCPUs (Intel Xeon).", "Our DFT code, r²SCAN single point with band energies (24 atoms, 48 k-points, bands at 4 k-points): 47 s on 4 vCPUs (Intel Xeon).", "Our DFT code, r²SCAN DFPT Γ-point phonons, permittivity and Born charges with their ground state (24 atoms, 96 k-points, further k-points of its own for the field's response): 9.1 min on 16 vCPUs (Intel Xeon).", "pydefect, finite-size charge corrections, 13 runs: 2 to 4 s each on 4 vCPUs, summing to 36 s.", "Its runs, timed or not, include those on the perfect crystal, and the semilocal search for the defect's structures."]}}